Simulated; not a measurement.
{"material": "Pm-3m Pd₃Sn(111) on Fm-3m Pd(111)", "family": "joints between two conductors", "design": {"substrate": "Pd", "film": "Pd3Sn", "fit": 1}, "method": "One abrupt interface between two stoichiometric slabs in vacuum, at 0 K, with the film strained to the substrate. Indices are on the axes of each space group's standard setting. Each crystal was relaxed beforehand in r²SCAN+rVV10 in VASP. The learned potential PET-MAD ranked its faces and endings, and with D3 chose the arrangement, and but for magnetic metals and some other magnets set the film's thinning and inner displacements and each slab's far face, which DFT holds as they are. r²SCAN+rVV10 in our DFT code (PAW, 480 eV, dipole correction) relaxed up to 6 Å on each side of the interface, and the same atoms of each slab alone, for up to three pairs of endings. The values are those of the pair with the highest work of separation less the cost of its two cuts, which is the potential's less what the bare slabs gain in DFT.", "check_against_measurements": {"summary": "The works were compared with published values for 30 pairs. The 6 pairs of solid elements, whose values rest on estimated surface energies, were 0.27 J/m² off (root mean square), but the 24 of a metal on a carbide, nitride or boride, mostly measured as liquid drops and then raised by 28% (the median by which the solid metals' calculated surface energies exceed their liquids' measured surface tensions), were 1.3 J/m² too high on average, and their differences hardly beat predicting none (1.15 against 1.26 J/m²). The work functions of 41 faces, nearly all of elements, were 0.31 eV off, and 0.11 eV too low on average. Works between other compounds, and the distance, are unchecked. About a fifth of the library was added after this comparison: most of its magnets, ordered alloys and semimetals, every crystal of over 24 atoms, and those with Pr, Nd or a noble gas.", "properties": {"work of separation": {"bar": "missed, with an error in a change of 1.18 J/m², against a bar of 0.45 and 1.44 for predicting no change", "least_change_taken_as_resolved": "1.45 J/m²"}, "contact potential": {"bar": "missed, with an error in a change of 0.41 eV, against a bar of 0.30 and 0.82 for predicting no change", "least_change_taken_as_resolved": "0.45 eV"}}}, "warnings": ["Nothing tests how far the two crystals would react in time, or whether this interface could be grown. Other faces, endings or oxygen contents can give very different values."], "substrate": {"formula": "Pd", "space_group": "Fm-3m", "lattice_lengths_A": [3.897, 3.897, 3.897], "face": "(111)", "cells_in_the_ending": 1, "outer_planes_before_relaxing": "Pd, Pd at 2.3 Å", "bare_work_function_eV": 5.33}, "film": {"formula": "Pd3Sn", "space_group": "Pm-3m", "lattice_lengths_A": [3.993, 3.993, 3.993], "face": "(111)", "cells_in_the_ending": 1, "outer_planes_before_relaxing": "Pd₃Sn, Pd₃Sn at 2.3 Å", "on_the_relaxed_bare_face": "each element's outermost atom lies at a depth of 0.0 Å for Sn and 0.0 Å for Pd", "note": "The lattice lengths are the unstrained crystal's, and the bare levels the strained film's.", "bare_work_function_eV": 4.82}, "fit": "1 cell of Pd₃Sn(111) on 4 of Pd(111), with [1-10] along [10-1], in 26.3 Å² and 44 atoms; the film is strained by −2.4% and −2.4% in the plane and +2.2% along its normal", "values": {"work_of_separation_J_per_m2": 3.5, "shortest_distance_across_A": 2.75, "contact_potential_eV": -0.51}, "standard_errors": {}, "definitions": {"work_of_separation_J_per_m2": "The energy to part the interface into two relaxed slabs, with the film still strained.", "shortest_distance_across_A": "The shortest distance between an atom of the substrate and one of the film.", "contact_potential_eV": "The film's work function less the substrate's, on the bare faces that join."}, "search": ["the learned potential PET-MAD, with D3's dispersion, relaxed 32 placings, and has a work of separation of 3.77 J/m² for this one", "Pd₃Sn ends, before relaxing and in one cell of its face, in Pd₃Sn, Pd₃Sn at 2.3 Å"], "other_endings": [], "bonding": "shortest distance across 2.75 Å (Sn–Pd, the film's atom first); contacts within 1.17 times their covalent radii and 0.7 Å of both atoms' shortest: Sn–Pd 11.4 per nm² at 2.75 Å, Pd–Pd 34.2 per nm² at 2.79–2.80 Å", "structure": {"cell_A": [[5.512, 0.0, 0.0], [-2.756, 4.773, 0.0], [0.0, 0.0, 36.0]], "symbols": "Pd Pd Pd Pd Pd Pd Pd Pd Pd Pd Pd Pd Pd Pd Pd Pd Pd Pd Pd Pd Pd Pd Pd Pd Pd Pd Pd Sn Pd Pd Pd Sn Pd Pd Pd Sn Pd Pd Pd Sn Pd Pd Pd Sn", "substrate_atoms": 24, "positions_from_the_learned_potential_A": [[1.38, 0.8, 6.55], [0.0, 1.59, 8.81], [-1.38, 2.39, 11.03], [1.38, 0.8, 13.26], [-0.0, 1.59, 15.5], [2.76, 4.77, 17.75], [0.0, 3.18, 6.55], [-1.38, 3.97, 8.81], [2.76, 4.77, 11.03], [-0.0, 3.18, 13.26], [-1.38, 3.98, 15.48], [4.13, 2.38, 17.75], [4.14, 0.8, 6.55], [2.76, 1.59, 8.81], [1.38, 2.39, 11.03], [4.13, 0.8, 13.27], [2.75, 1.59, 15.5], [-0.01, 4.76, 17.76], [2.76, 3.18, 6.55], [1.38, 3.97, 8.81], [0.0, 4.77, 11.03], [2.75, 3.18, 13.26], [1.37, 3.98, 15.5], [1.37, 2.38, 17.74], [-0.01, 1.58, 29.3], [2.75, 1.58, 29.3], [1.37, 3.97, 29.31], [-1.39, 3.97, 29.45], [2.75, 3.18, 27.01], [-0.02, 3.18, 27.01], [1.37, 0.78, 27.01], [4.13, 0.79, 27.03], [-0.01, 4.77, 24.68], [2.75, 4.77, 24.68], [4.13, 2.38, 24.68], [1.37, 2.38, 24.68], [0.0, 1.59, 22.37], [2.76, 1.59, 22.36], [1.37, 3.98, 22.36], [-1.38, 3.97, 22.32], [2.74, 3.18, 20.04], [-0.01, 3.17, 20.05], [1.38, 0.79, 20.05], [4.13, 0.79, 19.99]], "relaxed_positions_A": [[1.38, 0.8, 6.55], [0.0, 1.59, 8.81], [-1.38, 2.39, 11.03], [1.37, 0.8, 13.26], [-0.01, 1.59, 15.51], [2.76, 4.77, 17.76], [0.0, 3.18, 6.55], [-1.38, 3.97, 8.81], [2.76, 4.77, 11.03], [-0.01, 3.19, 13.27], [-1.39, 3.98, 15.5], [4.12, 2.39, 17.76], [4.14, 0.8, 6.55], [2.76, 1.59, 8.81], [1.38, 2.39, 11.03], [4.12, 0.8, 13.28], [2.74, 1.6, 15.51], [-0.01, 4.77, 17.77], [2.76, 3.18, 6.55], [1.38, 3.97, 8.81], [0.0, 4.77, 11.03], [2.75, 3.19, 13.26], [1.37, 3.98, 15.51], [1.37, 2.39, 17.77], [-0.01, 1.58, 29.34], [2.76, 1.58, 29.34], [1.37, 3.97, 29.35], [-1.38, 3.97, 29.49], [2.76, 3.18, 27.05], [-0.01, 3.18, 27.05], [1.38, 0.78, 27.05], [4.13, 0.79, 27.07], [-0.0, 4.77, 24.72], [2.75, 4.77, 24.72], [4.13, 2.38, 24.72], [1.37, 2.38, 24.72], [-0.0, 1.58, 22.38], [2.76, 1.59, 22.38], [1.38, 3.98, 22.38], [-1.38, 3.98, 22.37], [2.75, 3.18, 20.06], [-0.01, 3.18, 20.06], [1.38, 0.8, 20.06], [4.13, 0.79, 20.01]], "largest_force_eV_per_A": 0.045}, "run_times": ["structure search with the learned potential PET-MAD and D3 (44 atoms): 67 s on 16 vCPUs (Intel Xeon).", "r²SCAN+rVV10 relaxation of a slab in our DFT code, 3 runs (20 to 44 atoms): 27 to 100 s each on 16 vCPUs (AMD EPYC, Intel Xeon).", "r²SCAN+rVV10 single point of a slab in our DFT code, 3 runs (20 to 44 atoms): 48 to 168 s each on 16 vCPUs (AMD EPYC, Intel Xeon)."]}